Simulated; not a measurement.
{"formula": "YMg2Cu3", "space_group": "P6_3/mmc", "property": "relaxed structure and formation energy", "method": {"name": "r²SCAN", "program": "dft", "known_error": "On alloys and other crystals with few anions or none in our tests, it missed measured formation enthalpies by 0.05 eV per atom and volumes by 1.5% on average. Its competing phases and elements may have used any of our builds. Put on one zero, their energies agreed within 0.13 meV per atom in nine of ten, but about one magnetic run in fifty ended in another state."}, "notes": ["A learned potential took the relaxation's first steps, and DFT finished it. No distortion of lower symmetry was looked for, except any that an order of spins or orbitals brings, so the crystal may be unstable against one.", "The hull is built from a list of measured and predicted phases of these elements, in the same method. Most of those were relaxed by a learned potential and then loosely by DFT, which in a few left the potential's cell as it was.", "In our tests the cohesive energies of 22 transition metals missed by 0.4 eV per atom on average, and a compound carries its elements' errors in proportion.", "The states at the Fermi level are averaged over about 0.1 eV.", "A label such as Cu1 counts that element's sites, in the structure's order.", "The formation energy is relative to hcp Y (ferromagnetic in r²SCAN, unlike the real metal; the moments lower that metal by about 40 meV per Y atom), hcp Mg and fcc Cu.", "Our list of phases has no other structure of this formula, so none was compared."], "structure": {"cell": {"a": 4.481, "c": 12.132}, "sites": [["Y", "2b", 0, 0, 0.25], ["Mg", "4f", "1/3", "2/3", 0.0713], ["Cu", "2a", 0, 0, 0], ["Cu", "4f", "1/3", "2/3", 0.6444]], "relaxed_in": "r²SCAN", "before_relaxation": {"source": "a calculated one from the Alexandria database", "space_group": "P6_3/mmc", "cell": {"a": 4.53, "c": 12.129}, "sites": [["Y", "2b", 0, 0, 0.25], ["Mg", "4f", "1/3", "2/3", 0.0739], ["Cu", "2a", 0, 0, 0], ["Cu", "4f", "1/3", "2/3", 0.6439]]}}, "values": {"formation_energy_eV_per_atom": -0.128, "energy_above_hull_meV_per_atom": 64, "cohesive_energy_eV_per_atom": 3.33, "band_gap_eV": 0.0, "states_at_fermi_level_per_eV_per_atom": 0.5, "unenhanced_sommerfeld_coefficient_mJ_per_K2_per_mol_of_atoms": 1.17, "density_g_per_cm3": 5.17, "volume_Å3_per_atom": 17.58, "magnetic_order": "none", "dimensions_of_bonding": 3, "is_polar": false, "nearest_neighbours_Å": {"Cu–Cu": 2.56, "Mg–Cu": 2.62, "Y–Cu": 2.89}, "neighbours": {"Y": "8 Cu (6 at 2.89 and 2 at 3.03 Å) and 6 Mg at 3.37 Å", "Mg": "7 Cu (1 at 2.62 and 6 at 2.73 Å), 3 Mg at 3.11 Å and 3 Y at 3.37 Å", "Cu1": "6 Mg at 2.73 Å, 2 Y at 3.03 Å and 6 Cu at 3.12 Å", "Cu2": "4 Cu (1 at 2.56 and 3 at 3.12 Å), 4 Mg (1 at 2.62 and 3 at 2.73 Å) and 3 Y at 2.89 Å"}, "lowest_mixture_of_other_formulas": [{"formula": "YMgCu4", "space_group": "F-43m", "share_of_atoms": 0.634, "formation_energy_eV_per_atom": -0.224, "structure_is_from": "the Materials Project"}, {"formula": "Y5Mg16Cu5", "space_group": "Cmcm", "share_of_atoms": 0.317, "formation_energy_eV_per_atom": -0.143, "structure_is_from": "the Materials Project"}, {"formula": "Mg2Cu", "space_group": "Fddd", "share_of_atoms": 0.049, "formation_energy_eV_per_atom": -0.095, "structure_is_from": "the Materials Project"}], "energy_above_that_mixture_meV_per_atom": 64}, "notes_on_the_results": {"notes": ["No lower state came from starting with parallel spins."]}, "run_times": {"relaxation_and_ground_state": ["The learned potential PET-MAD, first guess at the structure, which DFT may not use (12 atoms): 12 s on 4 vCPUs (AMD EPYC).", "r²SCAN single point, 5 runs (12 atoms): from 10 s (192 k-points, light settings) to 26 s (484 k-points) on 4 vCPUs (Intel Xeon), summing to 96 s.", "r²SCAN relaxation, 2 runs (12 atoms): 8 s (243 k-points, 5 steps) and 12 s (484 k-points, 4 steps) on 16 vCPUs (Intel Xeon).", "r²SCAN single point with band energies (12 atoms, 324 k-points, bands at 120 k-points): 15 s on 16 vCPUs (Intel Xeon).", "Together these used 17 vCPU-minutes."]}}